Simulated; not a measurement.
{"formula": "Ti2AlC", "space_group": "P6_3/mmc", "property": "relaxed structure and ground state", "method": {"name": "revPBE+D3", "program": "dft", "in_general": "The crystal is relaxed with density functional theory in a plane-wave PAW code, using revPBE+D3, with spin. That is revPBE, a GGA functional, with the D3(BJ) correction for dispersion forces. DFT starts from a learned potential's guess (PET-MAD or PET-OMat) where that lies near the starting structure, and from the starting structure too where the guess goes far. A few collinear magnetic orders are tried wherever a moment survives, and the relaxation keeps the starting symmetry unless such an order lowers it. All this is at 0 K, for perfectly ordered crystals, without zero-point energy, spin–orbit coupling or a Hubbard U."}, "structure": {"cell": {"a": 3.01, "c": 13.479}, "sites": [["Ti", "4f", "1/3", "2/3", 0.5852], ["Al", "2c", "1/3", "2/3", 0.25], ["C", "2a", 0, 0, 0]], "relaxed_in": "revPBE+D3", "starting_structure": "a calculated one from the Materials Project", "before_relaxation": {"space_group": "P6_3/mmc", "cell": {"a": 3.057, "c": 13.686}, "sites": [["Ti", "4f", "1/3", "2/3", 0.584], ["Al", "2c", "1/3", "2/3", 0.25], ["C", "2a", 0, 0, 0]]}}, "values": {"volume_Å3_per_atom": 13.22, "density_g_per_cm3": 4.23, "formation_energy_eV_per_atom": -0.715, "band_gap_eV": 0.0, "magnetic_order": "none"}, "notes_on_the_results": {"notes": ["Relaxed Ti₂AlC: space group P6_3/mmc, 8 atoms in the primitive cell, 13.22 Å³ per atom, 4.23 g/cm³", "Neighbours: Ti has 3 C at 2.08 Å, 3 Al at 2.82 Å and 9 Ti (3 at 2.88 and 6 at 3.01 Å). Al has 6 Ti at 2.82 Å and 6 Al at 3.01 Å [anticuboctahedron]. C has 6 Ti at 2.08 Å [CTi₆ octahedron].", "Formation energy: −0.715 eV per atom, from ω-Ti (space group P6/mmm; revPBE+D3 puts this form 19 meV per atom lower than hcp Ti), fcc Al (space group Fm-3m) and graphite (space group P6_3/mmc).", "Magnetism: no moments. No lower state came from starting with parallel spins.", "Band gap (revPBE+D3): none, so it is a metal. The density of states at the Fermi level, averaged over about 0.1 eV, is 0.33 per eV per atom."]}, "run_times": {"this_calculation": ["revPBE+D3 single point, 5 runs (8 atoms): from 2 s (432 k-points, light settings) to 6 s (432 k-points, spin-polarised, light settings) on 4 vCPUs, summing to 23 s.", "revPBE+D3 relaxation (8 atoms, 432 k-points, 6 steps): 23 s on 4 vCPUs (Intel Xeon).", "revPBE+D3 single point with band energies (8 atoms, 507 k-points, bands at 174 k-points): 6 s on 4 vCPUs (Intel Xeon).", "s-dftd3, D3 dispersion energies at several volumes (8 atoms): 1 s on 4 vCPUs (AMD EPYC).", "Together these used 3.5 vCPU-minutes."]}}